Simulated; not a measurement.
{"formula": "Pd3PtSe8", "space_group": "R-3m", "property": "relaxed structure and formation energy", "method": {"name": "r²SCAN+rVV10", "program": "dft", "known_error": "On layered crystals in our tests, it missed measured formation enthalpies by 0.08 eV per atom and volumes by 1.9% on average. Its competing phases and elements may have used any of our builds. Put on one zero, their energies agreed within 0.13 meV per atom in nine of ten, but about one magnetic run in fifty ended in another state."}, "notes": ["The values with spin–orbit coupling rest on a further run, with no atom moved. All the others leave it out.", "The hull is built from a list of measured and predicted phases of these elements, in the same method. Most of those were relaxed by a learned potential and then loosely by DFT, which in a few left the potential's cell as it was.", "In our tests the cohesive energies of 22 transition metals missed by 0.4 eV per atom on average, and a compound carries its elements' errors in proportion.", "The states at the Fermi level are averaged over about 0.1 eV.", "A label such as Se1 counts that element's sites, in the structure's order.", "The formation energy is relative to fcc Pd (ferromagnetic in r²SCAN+rVV10, unlike the real metal; the moments lower that metal by about 10 meV per Pd atom), fcc Pt and trigonal Se.", "Our list of phases has no other structure of this formula, so none was compared."], "values": {"formation_energy_eV_per_atom": -0.321, "energy_above_hull_meV_per_atom": 32, "cohesive_energy_eV_per_atom": 3.74, "band_gap_eV": 0.0, "states_at_fermi_level_per_eV_per_atom": 0.17, "unenhanced_sommerfeld_coefficient_mJ_per_K2_per_mol_of_atoms": 0.4, "density_g_per_cm3": 7.17, "volume_Å3_per_atom": 22.11, "magnetic_order": "none", "formation_energy_with_spin_orbit_eV_per_atom": -0.319, "band_gap_with_spin_orbit_eV": 0.0, "states_at_fermi_level_with_spin_orbit_per_eV_per_atom": 0.19, "dimensions_of_bonding": 2, "is_polar": false, "nearest_neighbours_Å": {"Pt–Se": 2.5, "Pd–Se": 2.51}, "neighbours": {"Pd": "6 Se at 2.51 Å [PdSe₆ octahedron, angles 85 to 95°]", "Pt": "6 Se at 2.50 Å [PtSe₆ octahedron, angles 86 to 94°]", "Se1": "3 Pd at 2.51 Å", "Se2": "1 Pt at 2.50 Å and 2 Pd at 2.51 Å"}, "shortest_distances_of_other_pairs_Å": {"Pd–Pd": 3.68, "Pd–Pt": 3.68}, "lowest_mixture_of_other_formulas": [{"formula": "PdSe2", "space_group": "P-3m1", "share_of_atoms": 0.75, "formation_energy_eV_per_atom": -0.323, "structure_is_by_analogy": true}, {"formula": "PtSe2", "space_group": "P-3m1", "share_of_atoms": 0.25, "formation_energy_eV_per_atom": -0.443, "structure_is_from": "the Materials Project"}], "energy_above_that_mixture_meV_per_atom": 32}, "structure": {"cell": {"a": 7.365, "c": 16.943}, "sites": [["Pd", "9d", 0.5, 0, 0.5], ["Pt", "3b", 0, 0, 0.5], ["Se", "6c", 0, 0, 0.2451], ["Se", "18h", 0.1661, 0.8339, 0.5785]], "relaxed_in": "r²SCAN+rVV10", "before_relaxation": {"source": "a calculated one from the Alexandria database", "space_group": "C2/m", "cell": {"a": 12.835, "b": 7.496, "c": 7.501, "beta": 125.06}, "sites": [["Pd", "2a", 0, 0, 0], ["Pd", "4f", 0.25, 0.25, 0.5], ["Pt", "2b", 0, 0.5, 0], ["Se", "4i", 0.24, 0, 0.264], ["Se", "4i", 0.2604, 0, 0.7372], ["Se", "8j", 0.0097, 0.2508, 0.2357]]}}, "notes_on_the_results": {"notes": ["DFT reaches this structure both by itself and after a learned potential has taken the relaxation's first steps. No distortion of lower symmetry was looked for, except any that an order of spins or orbitals brings, so the crystal may be unstable against one.", "The crystal's relaxation began in space group C2/m with 12 atoms in the primitive cell, and ended within 0.03 Å of the higher symmetry of space group R-3m.", "Through its 6 Se, Pd shares edges with 4 Pd and 2 Pt. Through its 6 Se, Pt shares edges with 6 Pd.", "The strongest bonds, judged by their lengths, form layers, and the shortest contact between those is Se–Se at 3.66 Å.", "The PdSe₂ in the mixture lies 9 meV per atom below a measured form, which is in space group Pbca (COD 1539273).", "No lower state came from starting with parallel spins.", "It has no gap, as the valence and conduction bands overlap, by at least 0.33 eV.", "With spin–orbit coupling it has no gap, as the valence and conduction bands overlap by at least 0.38 eV. Without it there is none, as they overlap by at least 0.33 eV. The two overlaps come from different k-points, so a change in them needn't all be the coupling's."]}, "run_times": {"relaxation_and_ground_state": ["The learned potential PET-MAD, first guess at the structure, which DFT may not use (12 atoms): 12 s on 4 vCPUs (AMD EPYC).", "r²SCAN+rVV10 single point, 3 runs (12 atoms): from 14 s (36 k-points, spin-polarised) to 16 s (6×6×6 k-mesh) on 4 vCPUs, summing to 46 s.", "r²SCAN+rVV10 single point, 3 runs (12 atoms, 5×5×5 k-mesh, light settings): from 7 s to 14 s (spin-polarised) on 16 vCPUs (AMD EPYC), summing to 31 s.", "r²SCAN+rVV10 relaxation, 5 runs (12 atoms): from 10 s (3×3×3 k-mesh, 6 steps) to 28 s (144 k-points, 6 steps) on 16 vCPUs (AMD EPYC), summing to 88 s.", "r²SCAN+rVV10 single point with band energies, 3 runs (12 atoms, 189 k-points): from 11 s (bands at 41 k-points) to 33 s (bands at 258 k-points) on 16 vCPUs (AMD EPYC), summing to 55 s.", "r²SCAN+rVV10 single point with density of states (12 atoms, 4×4×4 k-mesh, 8×8×8 k-mesh for the density of states): 12 s on 16 vCPUs (AMD EPYC).", "r²SCAN+rVV10+SOC single point with density of states (12 atoms, 4×4×4 k-mesh, 8×8×8 k-mesh for the density of states): 55 s on 16 vCPUs (AMD EPYC).", "r²SCAN+rVV10+SOC single point with band energies (12 atoms, 4×4×4 k-mesh, bands at 11 k-points): 20 s on 16 vCPUs (AMD EPYC).", "Together these used 73 vCPU-minutes."]}}